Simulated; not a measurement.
{"formula": "CrGeS3", "space_group": "P2_1/m", "property": "phonon spectrum", "method": {"name": "harmonic phonons by finite displacements in r²SCAN+rVV10", "program": "The DFT code for the forces and phonopy 4.13 for the interpolation, with our own scripts for the force constants and sums", "known_error": "In our tests of r²SCAN on magnetic insulators, mostly with a U, the highest optical frequency at Γ, without any longitudinal shift, was typically 1% from the measured one and at worst 35% (17 crystals), and the entropy, which lacks the spins' part, up to 22% too low (4)."}, "notes": ["The force constants are from frozen waves at 8 distinct wavevectors, on a superlattice that is at least 7 Å across. The softest waves were calculated again with more k-points.", "The band gap in r²SCAN+rVV10 is too small for Born charges, so the LO–TO splitting is left out near Γ, and the top of each band of modes may be too low. So may the highest frequency, and any gap between the bands may be too wide or not be real.", "The sums over the modes are given whether or not the crystal survives to each temperature, and leave out anharmonicity, thermal expansion and the spins' part.", "An instability between the calculated wavevectors could be missed, as could a weak one to a uniform strain.", "The Debye temperature is that of a Debye spectrum with the same mean frequency, and can lie far from the usual one, which rests on the sound waves.", "Wavevectors q are in the reciprocal axes of the conventional cell.", "The remaining notes are on the crystal's structure and ground state.", "r²SCAN+rVV10 can choose the wrong magnetic order, or give one to a crystal that really has none."], "caution": "Some of these results are doubtful; see the notes after them.", "values": {"has_imaginary_modes": false, "highest_frequency_cm-1": 361, "optical_frequencies_at_gamma_cm-1": [42, 80, 106, 117, 131, 132, 137, 174, 194, 235, 240, 254, 255, 278, 283, 284, 287, 298, 300, 301, 303, 312, 325, 336, 338, 348, 351], "frequencies_at_zone_boundary_cm-1": {"q = (0, 0, 1/2)": [20, 23, 37, 44, 76, 106, 116, 127, 132, 136, 175, 190, 236, 240, 253, 259, 274, 284, 286, 286, 297, 300, 301, 304, 314, 327, 335, 343, 345, 352], "q = (1/2, 0, 1/2)": [54, 80, 81, 83, 97, 105, 115, 126, 134, 149, 161, 197, 222, 242, 244, 271, 274, 276, 287, 289, 292, 293, 305, 305, 311, 313, 322, 342, 355, 360], "q = (1/2, 0, 0)": [58, 78, 80, 82, 104, 104, 117, 126, 131, 149, 161, 194, 223, 242, 244, 274, 276, 276, 287, 287, 292, 295, 302, 305, 311, 313, 323, 342, 357, 358], "q = (0, 1/2, 1/2)": [90, 90, 124, 124, 143, 143, 157, 157, 200, 200, 219, 219, 232, 232, 258, 258, 272, 272, 288, 288, 297, 297, 300, 300, 312, 312, 314, 314, 332, 332], "q = (0, 1/2, 0)": [91, 91, 125, 125, 142, 142, 155, 155, 200, 200, 219, 219, 233, 233, 257, 257, 273, 273, 286, 286, 296, 296, 300, 300, 311, 311, 316, 316, 332, 332], "q = (1/2, 1/2, 0)": [91, 91, 115, 115, 131, 131, 155, 155, 191, 191, 210, 210, 245, 245, 257, 257, 284, 284, 288, 288, 293, 293, 303, 303, 308, 308, 319, 319, 335, 335], "q = (1/2, 1/2, 1/2)": [92, 92, 115, 115, 130, 130, 156, 156, 191, 191, 210, 210, 245, 245, 255, 255, 286, 286, 288, 288, 291, 291, 303, 303, 310, 310, 318, 318, 337, 337]}, "dispersion_cm-1": {"(ζ, 0, 0)": {"ζ = 0": [0, 0, 0, 42, 80, 106, 117, 131, 132, 137, 174, 195, 235, 240, 254, 255, 278, 283, 284, 287, 298, 300, 301, 303, 312, 325, 336, 338, 348, 351], "ζ = 1/4*": [34, 46, 56, 84, 100, 104, 113, 122, 127, 133, 177, 197, 227, 243, 246, 264, 277, 282, 285, 290, 292, 295, 297, 309, 310, 323, 331, 338, 351, 356], "ζ = 1/2": [58, 78, 80, 82, 104, 104, 117, 126, 131, 149, 161, 194, 223, 242, 244, 274, 276, 276, 287, 287, 292, 295, 302, 305, 311, 313, 323, 342, 357, 358]}, "(0, ζ, 0)": {"ζ = 0": [0, 0, 0, 42, 80, 106, 117, 131, 132, 137, 174, 195, 235, 240, 254, 255, 278, 283, 284, 287, 298, 300, 301, 303, 312, 325, 336, 338, 348, 351], "ζ = 1/4*": [44, 77, 79, 118, 129, 131, 132, 137, 166, 173, 198, 204, 239, 246, 254, 255, 273, 276, 287, 287, 295, 297, 305, 307, 316, 318, 326, 327, 330, 333], "ζ = 1/2": [91, 91, 125, 125, 142, 142, 155, 155, 200, 200, 219, 219, 233, 233, 257, 257, 273, 273, 286, 286, 296, 296, 300, 300, 311, 311, 316, 316, 332, 332]}, "(0, 0, ζ)": {"ζ = 0": [0, 0, 0, 42, 80, 106, 117, 131, 132, 137, 174, 195, 235, 240, 254, 255, 278, 283, 284, 287, 298, 300, 301, 303, 312, 325, 336, 338, 348, 351], "ζ = 1/4*": [13, 16, 29, 40, 78, 106, 117, 129, 132, 136, 175, 192, 235, 240, 254, 257, 275, 285, 285, 286, 298, 300, 301, 304, 313, 326, 336, 339, 347, 351], "ζ = 1/2": [20, 23, 37, 44, 76, 106, 116, 127, 132, 136, 175, 190, 236, 240, 253, 259, 274, 284, 286, 286, 297, 300, 301, 304, 314, 327, 335, 343, 345, 352]}}, "density_of_states": {"bin_width_cm-1": 20, "percent_of_modes": [0, 1, 2, 3, 4, 6, 8, 5, 3, 4, 4, 4, 8, 6, 17, 13, 9, 3, 0]}, "mean_frequency_cm-1": 229, "mean_frequency_by_element_cm-1": {"Cr": 235, "Ge": 153, "S": 252}, "debye_temperature_of_the_mean_frequency_K": 439, "widest_gap_cm-1": 0, "zero_point_energy_meV_per_atom": 42.5, "vibrational_free_energy_meV_per_atom": {"50 K": 42, "100 K": 40, "200 K": 27, "298 K": 4, "600 K": -107, "1000 K": -314}, "vibrational_entropy_J_per_K_mol_atoms": {"50 K": 2.0, "100 K": 7.1, "200 K": 18.1, "298 K": 26.5, "600 K": 42.9, "1000 K": 55.5}, "isochoric_heat_capacity_J_per_K_mol_atoms": {"50 K": 4.1, "100 K": 11.5, "200 K": 19.6, "298 K": 22.3, "600 K": 24.2, "1000 K": 24.7}, "isochoric_specific_heat_at_298_K_J_per_g_K": 0.505, "mean_on_site_force_constant_N_per_m": {"Cr": 192, "Ge": 134, "S": 130}, "rms_displacement_along_one_axis_at_298_K_Å": null, "rms_displacement_along_one_axis_at_0_K_Å": null, "rms_displacement_by_axis_at_298_K_Å": null}, "structure": {"cell": {"a": 6.154, "b": 3.502, "c": 8.703, "beta": 91.22}, "sites": [["Cr", "2e", 0.0748, 0.25, 0.1621], ["Ge", "2e", 0.4291, 0.25, 0.7968], ["S", "2e", 0.081, 0.25, 0.6901], ["S", "2e", 0.3929, 0.25, 0.3286], ["S", "2e", 0.7599, 0.25, 0.99]], "relaxed_in": "r²SCAN+rVV10", "starting_structure": "a calculated one from the Alexandria database"}, "ground_state": {"method": "r²SCAN+rVV10", "program": "dft", "energy_above_hull_meV_per_atom": 46, "magnetic_order": "antiferromagnetic"}, "notes_on_the_results": {"notes": ["With so small a gap the electrons are smeared by 0.15 eV, as a metal's are, which can put some of them across it.", "No mode is imaginary at the wavevectors that were calculated. Between them the interpolation dips to 15i cm⁻¹ in a few modes, which is probably its own error.", "The zone's boundary is listed only where a wave doubles the cell. The softest mode there has 43% of its kinetic energy on S, 33% on Ge and 24% on Cr, and moves the atoms mostly along b.", "The spectrum has no gap wider than 6 cm⁻¹.", "The displacements are unsettled and may be far off, and the sums at 50 to 200 K are less sure than the rest, since they rest on the longest waves, which the interpolation makes too soft.", "The forces are those of its calculated antiferromagnetic order at 0 K.", "The dispersion's lines are in the reciprocal axes of the conventional cell, and run from Γ up to the wave that doubles the primitive cell. A point with * is interpolated, which is least sure for the lowest branches, and can make a real mode imaginary. On a superlattice under 10 Å across, a low mode with * can be off by half or more, as one was in our test of HfVGe. Here the interpolation may well make the lowest modes too soft. Without the LO–TO splitting, its longitudinal modes may be too low at ζ = 0, and any interpolated point is less sure.", "The remaining notes are on the crystal's structure and ground state.", "Another structure of this formula, one built by analogy with a form of CrGeTe₃, in space group R-3, lies 17 meV per atom below the crystal.", "Against the structure on which the magnetic orders were first compared, the lowest one's relaxation strains the crystal by up to 1.3% and shifts atoms by up to 0.08 Å.", "Calculated moments can open a gap as narrow as this crystal's in one that is really a metal, as r²SCAN's do in TaSe₂, though a real gap may also be wider."]}, "run_times": {"this_property": ["r²SCAN+rVV10 single point, 94 runs (spin-polarised): from 40 s (20 atoms, 144 k-points) to 5.5 min (20 atoms, 384 k-points) on 16 vCPUs, summing to 4.1 h.", "phonopy, phonon spectrum and thermal properties from given force constants (10 atoms): 2 s on 4 vCPUs (AMD EPYC).", "phonopy, phonon density of states from given force constants (10 atoms): 1 s on 4 vCPUs (AMD EPYC).", "phonopy, phonon dispersion from given force constants (10 atoms): 2 s on 4 vCPUs (AMD EPYC).", "Together these used 66 vCPU-hours."]}}